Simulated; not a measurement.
{"formula": "Sc4Sb2TeSe", "space_group": "P2/m", "property": "orbital make-up of the electronic states", "method": {"name": "r²SCAN, with Löwdin's projections of the states", "program": "our DFT code", "known_error": "In our tests on 61 crystals, our DFT code and VASP agreed within 0.05 eV on a centre and 1 point on a share nine times in ten, but another choice of orbitals often changes a share by 10 to 60% of itself, and typically moves a centre by 0.1 eV, or by 0.3 for an early metal's d and 0.7 for a metal's p."}, "notes": ["Our DFT code projects the states on free atoms' orbitals, made orthogonal by Löwdin's method, and our own script averages over energy, so counts and shares are approximate.", "A shell's centre is the mean energy of the middle 80% of its filled states, over all its element's atoms, and its marks are the means around their 10% and 90% points. Its count includes its share of the bonds, so a formally empty shell has one too.", "Energies are from the Fermi level, and states are counted down to −17 eV. A shell may have gaps between its marks, so its centre is a mean and needn't be a level. Weight in a distant band can pull a mark far out, and the centre too.", "Densities of states are of both spins, and are converged to about 5%, except beside narrow peaks and in dips. Those at the Fermi level are averaged over about 0.1 eV, so beside a steep edge they take in its tail.", "The rest of the states lies in shells that aren't named, such as most elements' outer s, or in no orbital, as between the atoms. Most metals' empty p shells aren't projected on, so their neighbours' counts and shares take in part of that weight.", "The d shell of Sc is wide enough to take in part of the neighbours' states, so its weight in the filled states and at the Fermi level can be too high.", "These states are calculated without spin–orbit coupling, which would split Sb 5p, Se 4p and Te 5p."], "structure": {"cell": {"a": 7.089, "b": 4.086, "c": 7.095, "beta": 109.41}, "sites": [["Sc", "2m", 0.2469, 0, 0.7384], ["Sc", "2n", 0.2537, 0.5, 0.2608], ["Sb", "1a", 0, 0, 0], ["Sb", "1f", 0, 0.5, 0.5], ["Te", "1e", 0.5, 0.5, 0], ["Se", "1g", 0.5, 0, 0.5]], "relaxed_in": "r²SCAN", "starting_structure": "a calculated one from the Alexandria database"}, "values": {"filled_shells": {"Sc 3d": {"electrons_per_atom": 1.9, "centre_eV": -2.87, "lower_mark_eV": -7.2, "upper_mark_eV": -0.3}, "Sb 5s": {"electrons_per_atom": 1.6, "centre_eV": -10.05, "lower_mark_eV": -10.7, "upper_mark_eV": -8.7}, "Sb 5p": {"electrons_per_atom": 4.0, "centre_eV": -3.11, "lower_mark_eV": -5.1, "upper_mark_eV": -1.9}, "Te 5s": {"electrons_per_atom": 1.7, "centre_eV": -12.89, "lower_mark_eV": -13.1, "upper_mark_eV": -11.9}, "Te 5p": {"electrons_per_atom": 4.7, "centre_eV": -4.51, "lower_mark_eV": -5.9, "upper_mark_eV": -2.9}, "Se 4p": {"electrons_per_atom": 4.8, "centre_eV": -4.88, "lower_mark_eV": -5.9, "upper_mark_eV": -3.5}}, "states_at_the_fermi_level_per_eV_per_atom": 0.5, "mean_states_per_eV_per_atom_in_ranges_from_the_fermi_level": {"−1.5 to 0 eV": 0.2, "−0.3 to 0 eV": 0.41, "0 to 0.3 eV": 0.56, "0 to 1.5 eV": 1.43}, "shares_at_the_fermi_level_percent": {"Sc 3d": 86, "Sb 5p": 4, "Te 5p": 2, "Se 4p": 1, "the rest": 6}, "states_at_the_fermi_level_per_eV_per_atom_of_its_element": {"Sc 3d": 0.86, "Sb 5s": 0.004, "Sb 5p": 0.081, "Te 5s": 0.005, "Te 5p": 0.07, "Se 4p": 0.055}}, "ground_state": {"method": "r²SCAN", "program": "our DFT code", "energy_above_hull_meV_per_atom": 52, "magnetic_order": "none"}, "notes_on_the_results": {"notes": ["Within 1.5 eV of the Fermi level the density of states, per eV and atom and averaged over about 0.1 eV, is highest (3.02) at the upper end of that range. Within 1.5 eV of the Fermi level it is lowest (0.080) at −1.15 eV."]}, "run_times": {"this_property": ["Our DFT code, r²SCAN single point with density of states (8 atoms, 324 k-points, 1,600-point k-mesh for the density of states): 37 s on 16 vCPUs (AMD EPYC)."]}}